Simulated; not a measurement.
{"formula": "Sc3O", "space_group": "P6_322", "property": "electron–phonon coupling and superconductivity", "method": {"name": "An attempt at harmonic phonons and their coupling to the electrons by linear response in r²SCAN, without spin–orbit coupling, and then at the isotropic Eliashberg equations, with an assumed μ* of 0.13, the conventional value (arXiv:cond-mat/9604124), which we take at the phonons' root mean square energy", "program": "dft", "known_error": "In our tests on 39 superconductors it gave 0.3 to 5.5 times the measured transition temperature, and typically 1.3 times, on 20 its λ was typically 1.5 times the value inferred from experiment, and a few metals that hardly superconduct, or don't, got transitions of up to 12 K."}, "notes": ["The DFT code relaxed the crystal again in r²SCAN, where its volume is 0.7% larger and its cell's proportions change by 2%. Linear response gave its harmonic phonons and their coupling to the electrons, on a mesh that stands for a supercell 11 Å wide. The electrons' smearing of 0.4 eV, with which the phonons were calculated, can hide a weak charge-density wave. For the sums over the Fermi surface, the phonons and their coupling were interpolated onto a much denser mesh.", "Spin fluctuations are left out, and if they are strong here they would lower the transition, or remove it.", "The remaining notes are on the crystal's structure and ground state.", "r²SCAN can give a metal moments that are too large, or that the real one lacks, and can choose the wrong order."], "caution": "Some of these results are doubtful; see the notes after them.", "structure": {"cell": {"a": 5.584, "c": 5.264}, "sites": [["Sc", "6g", 0.3489, 0, 0], ["O", "2c", "1/3", "2/3", 0.25]], "relaxed_in": "r²SCAN", "starting_structure": "a calculated one, made by putting other elements into a structure from the Materials Project or the Crystallography Open Database and relaxing it with the learned potential PET-OMat"}, "values": {"electron_phonon_coupling_lambda": null, "superconducting_temperature_K": null}, "ground_state": {"method": "r²SCAN", "program": "dft", "energy_above_hull_meV_per_atom": 33, "magnetic_order": "antiferromagnetic"}, "notes_on_the_results": {"notes": ["No value is given. The ground state has moments, which a run in PBEsol didn't keep, and this calculation is of the crystal without them.", "The run's numbers follow all the same. They may be far off.", "Coupling: λ = 0.53, with 1.20 states per eV per atom at r²SCAN's Fermi level. The phonons that couple have a logarithmic mean of 22.7 meV and a root mean square of 26.0 meV, so λ⟨ω²⟩ = 360 meV². That product goes inversely as the mass of the atoms that move, so it weighs light atoms most, and compares the strength of scattering only between crystals of like masses. The highest phonon is 44.2 meV.", "Phonons under 22.5 meV give half of λ. By wavevector, the 44% of the zone that couples most strongly gives half. The three lowest of the 24 branches give 20%. By the atoms that move, Sc gives 0.45 and O gives 0.09.", "Transition: the isotropic Eliashberg equations give 2.4 K with an assumed repulsion of μ* = 0.13 at the phonons' root mean square energy, 3.8 K with 0.10 and 1.3 K with 0.16. McMillan's formula gives 2.6 K, and Allen and Dynes's 2.7 K.", "The anisotropic equations, which let the gap vary over the Fermi surface as it can in a clean crystal, and follow the density of states away from the Fermi level, give 2.7 K. At a quarter of that temperature, the middle 90% of the states at the Fermi level have gaps of 0.27 to 0.50 meV, a spread of 56% of their mean.", "The coupling makes the electrons 1 + λ = 1.53 times as heavy, and with that their heat capacity over the temperature is γ = 17.40 mJ/(mol K²) per formula unit. The bands alone give a plasma energy of E = 2.5 eV and a Fermi speed of v = 0.19 × 10⁶ m/s, in the mean over directions. Without defects, the London penetration depth is then ħc√(1 + λ)/E = 97 nm. Mitrović's fit gives a superconducting gap of Δ = 0.361 meV for the isotropic transition, and so a coherence length of ħv/(πΔ(1 + λ)) = 71.6 nm.", "With an eighth of the points on the mesh for the Fermi surface, λ comes out within 1%, and the transition within 0.1 K. The full mesh's density of states is within 3% of the converged one. The phonons' own mesh wasn't refined. At q = (0, 0, 0.5) and q = (0.5, 0, 0.5) in the reciprocal axes of the cell that is given, where a distortion would double the primitive cell, the phonons are merely interpolated, so an instability there could be missed."]}, "run_times": {"this_property": ["r²SCAN single point, 2 runs (8 atoms): 7 s (80 k-points) and 19 s (810 k-points) on 4 vCPUs (Intel Xeon).", "r²SCAN relaxation (8 atoms, 7×7×7 k-mesh, 5 steps): 30 s on 4 vCPUs (Intel Xeon).", "r²SCAN DFPT electron–phonon coupling with its ground state, Boltzmann resistivity and Eliashberg equations (8 atoms, 324 k-points, 12-point q-mesh, 6,144-point fine k- and q-mesh): 12 min on 60 vCPUs (Intel Xeon).", "Together these used 12 vCPU-hours."]}}